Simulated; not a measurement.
{"formula": "MnBPO4(OH)2", "space_group": "P3_121", "property": "a calculation that gave no result", "of": {"calculation": "Bader's analysis"}, "method": {"name": "Bader's analysis, for the crystal as relaxed in r²SCAN+U (U = 1.7 eV on Mn)", "program": "dft"}, "notes": ["The remaining notes are on the crystal's structure and ground state.", "In our tests on oxides of divalent Mn or Ni, the gap in r²SCAN with a U was mostly too narrow, by up to 1.8 eV.", "r²SCAN+U can choose the wrong magnetic order, or give one to a crystal that really has none."], "caution": "The crystal's structure or ground state is in some doubt; see the notes after the results.", "structure": {"cell": {"a": 7.559, "c": 12.937}, "sites": [["Mn", "3a", 0.1229, 0, "1/3"], ["Mn", "3b", 0.2558, 0, "5/6"], ["H", "6c", 0.0241, 0.6262, 0.267], ["H", "6c", 0.2851, 0.5995, 0.0709], ["B", "6c", 0.2404, 0.5483, 0.5379], ["P", "6c", 0.0881, 0.3334, 0.9014], ["O", "6c", 0.0137, 0.2248, 0.3343], ["O", "6c", 0.0453, 0.4571, 0.4827], ["O", "6c", 0.0773, 0.8658, 0.4899], ["O", "6c", 0.1544, 0.7508, 0.275], ["O", "6c", 0.2087, 0.5852, 0.1341], ["O", "6c", 0.2453, 0.7145, 0.6025]], "relaxed_in": "r²SCAN+U (U = 1.7 eV on Mn)", "starting_structure": "a calculated one from the Materials Cloud three-dimensional crystals database, as copied in the data set Massive Atomic Diversity"}, "ground_state": {"method": "r²SCAN+U", "program": "dft", "energy_above_hull_meV_per_atom": 0, "magnetic_order": "ferrimagnetic", "kind_of_order_is_decided_in_this_method": false}, "notes_on_the_results": {"notes": ["The DFT code has no result, since this run didn't finish.", "The remaining notes are on the crystal's structure and ground state.", "The magnetic order is undecided, since the lowest states are too close to rank with confidence. Its opposed Mn moments are equal, as in an antiferromagnet, and it counts as ferrimagnetic only because no symmetry relates their sites."]}, "run_times": {"this_calculation": ["r²SCAN+U single point with Bader charges, stopped by an error, 3 runs (66 atoms, 72 k-points, spin-polarised): 4.0 to 8.8 min each on 16 vCPUs (AMD EPYC), summing to 17 min."]}}